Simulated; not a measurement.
{"formula": "La2GaP", "space_group": "Cmcm", "property": "electron–phonon coupling and superconductivity", "method": {"name": "Harmonic phonons and their coupling to the electrons by linear response in r²SCAN, without spin–orbit coupling, and then the isotropic Eliashberg equations, with an assumed μ* of 0.13, the conventional value (arXiv:cond-mat/9604124), which we take at the phonons' root mean square energy", "program": "dft", "known_error": "In our tests on 39 superconductors it gave 0.3 to 5.5 times the measured transition temperature, and typically 1.3 times, on 20 its λ was typically 1.5 times the value inferred from experiment, and a few metals that hardly superconduct, or don't, got transitions of up to 12 K."}, "notes": ["The mesh of phonons stands for a supercell 13 Å wide. The electrons' smearing of 0.4 eV, with which the phonons were calculated, can hide a weak charge-density wave. For the sums over the Fermi surface, the phonons and their coupling were interpolated onto a much denser mesh.", "The anisotropic transition temperature is from equations that let the gap vary over the Fermi surface, and follow the density of states away from the Fermi level.", "A transition temperature of zero means that none was found down to 0.1 K."], "caution": "Some of these results are doubtful; see the notes after them.", "values": {"electron_phonon_coupling_lambda": 0.34, "lambda_by_the_element_that_moves": {"La": 0.2, "Ga": 0.09, "P": 0.06}, "three_lowest_branches_share_of_lambda_percent": 31, "most_strongly_coupled_share_of_the_zone_that_gives_half_of_lambda_percent": 43, "superconducting_temperature_K": 0.0, "superconducting_temperature_at_other_mu_star_K": {"0.10": 0.17, "0.16": 0}, "superconducting_temperature_anisotropic_K": 0.2, "sommerfeld_coefficient_with_phonon_enhancement_mJ_per_K2_per_mol_of_formula_units": 5.9, "states_of_both_spins_at_fermi_level_per_eV_per_atom": 0.47, "plasma_energy_eV": 2.3, "root_mean_square_fermi_speed_1e6_m_per_s": 0.34, "coupling_weighted_logarithmic_mean_phonon_energy_meV": 12, "coupling_weighted_root_mean_square_phonon_energy_meV": 15, "lambda_times_mean_square_phonon_energy_meV2": 79, "phonon_energy_below_which_half_of_lambda_lies_meV": 11, "highest_phonon_energy_meV": 32}, "structure": {"cell": {"a": 4.361, "b": 24.527, "c": 4.233}, "sites": [["La", "4c", 0, 0.0689, 0.25], ["La", "4c", 0, 0.3095, 0.25], ["Ga", "4c", 0, 0.4687, 0.25], ["P", "4c", 0, 0.1891, 0.25]], "relaxed_in": "r²SCAN+rVV10", "starting_structure": "a calculated one from the Alexandria database"}, "ground_state": {"method": "r²SCAN+rVV10", "program": "dft", "energy_above_hull_meV_per_atom": 15, "magnetic_order": "none"}, "notes_on_the_results": {"notes": ["The values aren't for the structure given, but for the one to which it relaxes again in r²SCAN without dispersion forces, where its volume is 1.2% larger.", "The density of states is averaged over much less than 0.1 eV, and a mean over that range differs from it.", "With an eighth of the points on the mesh for the Fermi surface, λ comes out within 1%. The full mesh's density of states is within 3% of the converged one. The phonons' own mesh wasn't refined. The phonons were calculated directly at none of the wavevectors that would double the primitive cell, so an instability there could be missed."]}, "run_times": {"this_property": ["r²SCAN single point, 2 runs (8 atoms): 6 s (42 k-points) and 20 s (384 k-points) on 4 vCPUs (Intel Xeon).", "r²SCAN relaxation (8 atoms, 243 k-points, 5 steps): 10 s on 16 vCPUs (Intel Xeon).", "r²SCAN DFPT electron–phonon coupling with its ground state, Boltzmann resistivity and Eliashberg equations (8 atoms, 243 k-points, 9-point q-mesh, 4,608-point fine k- and q-mesh): 35 min on 60 vCPUs (Intel Xeon).", "Together these used 36 vCPU-hours."]}}